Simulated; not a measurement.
{"formula": "Ni5Cu2Ga2", "space_group": "C2/m", "property": "relaxed structure and formation energy", "method": {"name": "r²SCAN", "program": "dft", "known_error": "On alloys and other crystals with few anions or none in our tests, it missed measured formation enthalpies by 0.05 eV per atom and volumes by 1.5% on average. Its competing phases and elements may have used any of our builds. Put on one zero, their energies agreed within 0.13 meV per atom in nine of ten, but about one magnetic run in fifty ended in another state."}, "notes": ["A learned potential took the relaxation's first steps, and DFT finished it. No distortion of lower symmetry was looked for, except any that an order of spins or orbitals brings, so the crystal may be unstable against one.", "The hull is built from a list of measured and predicted phases of these elements, in the same method. Most of those were relaxed by a learned potential and then loosely by DFT, which in a few left the potential's cell as it was.", "In our tests the cohesive energies of 22 transition metals missed by 0.4 eV per atom on average, and a compound carries its elements' errors in proportion.", "The states at the Fermi level are averaged over about 0.1 eV.", "A label such as Ni1 counts that element's sites, in the structure's order.", "The formation energy is relative to ferromagnetic fcc Ni, fcc Cu and α-Ga.", "Our list of phases has no other structure of this formula, so none was compared."], "structure": {"cell": {"a": 10.794, "b": 3.622, "c": 5.484, "beta": 107.91}, "sites": [["Ni", "2a", 0, 0, 0], ["Ni", "4i", 0.2183, 0, 0.3287], ["Ni", "4i", 0.3386, 0, 0.0055], ["Cu", "4i", 0.442, 0, 0.6658], ["Ga", "4i", 0.1272, 0, 0.6878]], "relaxed_in": "r²SCAN", "before_relaxation": {"source": "a calculated one from the Alexandria database", "space_group": "C2/m", "cell": {"a": 10.942, "b": 3.661, "c": 5.568, "beta": 107.86}, "sites": [["Ni", "2a", 0, 0, 0], ["Ni", "4i", 0.2182, 0, 0.3286], ["Ni", "4i", 0.3386, 0, 0.0055], ["Cu", "4i", 0.442, 0, 0.6661], ["Ga", "4i", 0.1273, 0, 0.688]]}}, "values": {"formation_energy_eV_per_atom": -0.158, "energy_above_hull_meV_per_atom": 81, "cohesive_energy_eV_per_atom": 4.24, "band_gap_eV": 0.0, "states_at_fermi_level_per_eV_per_atom": 0.64, "unenhanced_sommerfeld_coefficient_mJ_per_K2_per_mol_of_atoms": 1.51, "density_g_per_cm3": 9.12, "volume_Å3_per_atom": 11.33, "magnetic_order": "none", "dimensions_of_bonding": 3, "is_polar": false, "nearest_neighbours_Å": {"Ni–Ga": 2.41, "Ni–Cu": 2.45, "Ni–Ni": 2.49}, "neighbours": {"Ni1": "6 Ni (2 at 2.49 and 4 at 2.52 Å), 2 Ga at 2.50 Å and 4 Cu at 2.51 Å [cuboctahedron]", "Ni2": "3 Ga (1 at 2.46 and 2 at 2.48 Å), 6 Ni at 2.49 to 2.55 Å and 3 Cu (2 at 2.51 and 1 at 2.55 Å) [cuboctahedron]", "Ni3": "3 Ga (1 at 2.41 and 2 at 2.42 Å), 2 Cu at 2.45 and 2.50 Å and 7 Ni at 2.50 to 2.62 Å [cuboctahedron]", "Cu": "7 Ni at 2.45 to 2.55 Å, 1 Cu at 2.51 Å and 4 Ga (2 at 2.59 and 2 at 2.67 Å) [cuboctahedron]", "Ga": "7 Ni at 2.41 to 2.50 Å, 4 Cu (2 at 2.59 and 2 at 2.67 Å) and 1 Ga at 2.88 Å [cuboctahedron]"}, "lowest_mixture_of_other_formulas": [{"formula": "Ni3Ga", "space_group": "Pm-3m", "share_of_atoms": 0.444, "formation_energy_eV_per_atom": -0.278, "structure_is_from": "the Materials Project"}, {"formula": "Ni2CuGa", "space_group": "I4/mmm", "share_of_atoms": 0.444, "formation_energy_eV_per_atom": -0.26, "structure_is_from": "our own calculations"}, {"formula": "Cu", "share_of_atoms": 0.111}], "energy_above_that_mixture_meV_per_atom": 81}, "notes_on_the_results": {"notes": ["No lower state came from starting with parallel or opposed spins. The first, coarse run had moments, which died in the relaxation."]}, "run_times": {"relaxation_and_ground_state": ["The learned potential PET-OMat, first guess at the structure, which DFT may not use (9 atoms): 10 s on 4 vCPUs (AMD EPYC).", "r²SCAN single point, 4 runs (9 atoms): from 14 s (360 k-points, light settings) to 20 s (384 k-points, light settings) on 4 vCPUs, summing to 67 s.", "r²SCAN single point, 9 runs: from 12 s (9 atoms, 360 k-points, spin-polarised, light settings) to 38 s (18 atoms, 180 k-points, spin-polarised, light settings) on 16 vCPUs, summing to 3.0 min.", "r²SCAN relaxation, 2 runs (9 atoms, 360 k-points, spin-polarised, 5 steps): 26 s each on 16 vCPUs (AMD EPYC).", "r²SCAN single point with band energies (9 atoms, 432 k-points, bands at 586 k-points): 19 s on 16 vCPUs (AMD EPYC).", "Together these used 72 vCPU-minutes."]}}